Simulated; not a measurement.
{"formula": "Cs2Li2PbBr6", "space_group": "C2/m", "property": "electric field gradients and quadrupole couplings", "method": {"name": "r²SCAN+rVV10", "program": "dft", "known_error": "In our tests on 74 crystals, 83 quadrupole couplings of various elements lay typically 10% from the measured ones, and within 25% four times in five, though small ones can be far off."}, "notes": ["The gradients are for atoms at rest. Vzz is the tensor's principal value of largest size. A coupling is the size of eQVzz/h, for the isotope's tabulated quadrupole moment Q (Stone, IAEA, INDC(NDS)-0833, 2021). A site's number counts its element's sites in the structure's order.", "Spin–orbit coupling is left out, which can move the gradients at and beside Pb. In our tests it moved some heavy elements' by next to nothing, and Bi's in Bi₂Se₃ by over half.", "We haven't compared a gradient at Pb with measurement, so the known error doesn't cover it.", "The remaining notes are on the crystal's structure and ground state.", "Without spin–orbit coupling, the gap in r²SCAN+rVV10 of a halide of Tl or Pb is typically about 10% too narrow.", "With spin–orbit coupling a gap in r²SCAN+rVV10 is usually too narrow, so it needn't be nearer the real one than the gap without."], "caution": "Some of these results are doubtful; see the notes after them.", "values": {"sites": {"Cs": {"Vzz_1e21_V_per_m2": -1.36, "asymmetry": 0.33, "isotope": "133Cs", "quadrupole_coupling_size_MHz": 0.113, "highest_NQR_line_MHz": 0.024}, "Li": {"Vzz_1e21_V_per_m2": 0.23, "asymmetry": 0.04, "isotope": "7Li", "quadrupole_coupling_size_MHz": 0.227, "highest_NQR_line_MHz": 0.113}, "Pb": {"Vzz_1e21_V_per_m2": 6.58, "asymmetry": 0.95}, "Br1": {"Vzz_1e21_V_per_m2": 13.3, "asymmetry": 0.05, "Vzz_axis": "towards a neighbouring Li", "isotope": "79Br", "quadrupole_coupling_size_MHz": 99.6, "highest_NQR_line_MHz": 49.8}, "Br2": {"Vzz_1e21_V_per_m2": 9.75, "asymmetry": 0.53, "Vzz_axis": "at 55° to its shortest bond (to Li)", "isotope": "79Br", "quadrupole_coupling_size_MHz": 72.8, "highest_NQR_line_MHz": 38.0}}}, "structure": {"cell": {"a": 13.736, "b": 7.898, "c": 8.208, "beta": 116.56}, "sites": [["Cs", "4i", 0.2184, 0, 0.6893], ["Li", "4i", 0.4359, 0, 0.2585], ["Pb", "2a", 0, 0, 0], ["Br", "4i", 0.2435, 0, 0.1508], ["Br", "8j", 0.0434, 0.251, 0.2996]], "relaxed_in": "r²SCAN+rVV10", "starting_structure": "a calculated one from the Alexandria database"}, "ground_state": {"method": "r²SCAN+rVV10", "program": "dft", "energy_above_hull_meV_per_atom": 65, "magnetic_order": "none"}, "notes_on_the_results": {"notes": ["By Löwdin's projections, Br1's p orbital along the axis of Vzz holds 1.77 electrons, and the two across it 1.89 each on average; Br2's p orbital along the axis of Vzz holds 1.78 electrons, and the two across it 1.88 each on average. These counts move charge from anions to cations, so they compare only between sites with like neighbours, and to about 0.03 electron. In our tests an imbalance of under 0.2 electron followed the gradient poorly.", "Where the asymmetry is near 1, Vzz's sign and axis say little."]}, "run_times": {"this_property": ["r²SCAN+rVV10 single point with electric field gradients (11 atoms, 120 k-points): 16 s on 16 vCPUs (Intel Xeon).", "r²SCAN+rVV10 single point (11 atoms, 120 k-points): 18 s on 16 vCPUs (Intel Xeon).", "Together these used 9.1 vCPU-minutes."]}}